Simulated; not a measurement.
{"formula": "SrCo2Ga9", "space_group": "P6/mmm", "property": "electric field gradients and quadrupole couplings", "method": {"name": "r²SCAN", "program": "dft", "known_error": "In our tests on 74 crystals, 83 quadrupole couplings of various elements lay typically 10% from the measured ones, and within 25% four times in five, though small ones can be far off."}, "notes": ["The gradients are for atoms at rest. Vzz is the tensor's principal value of largest size. A coupling is the size of eQVzz/h, for the isotope's tabulated quadrupole moment Q (Stone, IAEA, INDC(NDS)-0833, 2021). A site's number counts its element's sites in the structure's order.", "The remaining notes are on the crystal's structure and ground state.", "r²SCAN puts the magnetic metals Cr, Fe and Co too low in energy beside many of their compounds, so one that has been made can seem unstable, most of all where that element is among its competing phases."], "caution": "Some of these results are doubtful; see the notes after them.", "values": {"sites": {"Sr": {"Vzz_1e21_V_per_m2": -1.15, "asymmetry": 0.0, "isotope": "87Sr", "quadrupole_coupling_size_MHz": 8.47, "highest_NQR_line_MHz": 1.41}, "Co": {"Vzz_1e21_V_per_m2": -1.94, "asymmetry": 0.0, "isotope": "59Co", "quadrupole_coupling_size_MHz": 19.7, "highest_NQR_line_MHz": 4.22}, "Ga1": {"Vzz_1e21_V_per_m2": -17.5, "asymmetry": 0.32, "Vzz_axis": "at right angles to c (towards a neighbouring Co)", "isotope": "69Ga", "quadrupole_coupling_size_MHz": 72.2, "highest_NQR_line_MHz": 36.7}, "Ga2": {"Vzz_1e21_V_per_m2": 3.12, "asymmetry": 0.37, "Vzz_axis": "at right angles to c", "isotope": "69Ga", "quadrupole_coupling_size_MHz": 12.9, "highest_NQR_line_MHz": 6.6}}}, "structure": {"cell": {"a": 7.817, "c": 3.873}, "sites": [["Sr", "1a", 0, 0, 0], ["Co", "2c", "1/3", "2/3", 0], ["Ga", "3f", 0.5, 0, 0], ["Ga", "6m", 0.2098, 0.4196, 0.5]], "relaxed_in": "r²SCAN", "starting_structure": "a calculated one, made by putting other elements into a structure from the Materials Project or the Crystallography Open Database and relaxing it with the learned potential PET-OMat"}, "ground_state": {"method": "r²SCAN", "program": "dft", "energy_above_hull_meV_per_atom": 4, "magnetic_order": "none"}, "notes_on_the_results": {"notes": ["By Löwdin's projections, Ga1's p orbital along the axis of Vzz holds 0.86 electrons, and the two across it 0.61 each on average; Ga2's p orbital along the axis of Vzz holds 0.66 electrons, and the two across it 0.74 each on average. These counts move charge from anions to cations, so they compare only between sites with like neighbours, and to about 0.03 electron. In our tests such counts followed large changes of a gradient, but not always those of about 10%.", "At Sr and Co, a coarser mesh of k-points may change the gradient by up to a quarter, or by 0.04 × 10²¹ V/m² where it is small."]}, "run_times": {"this_property": ["r²SCAN single point with electric field gradients (12 atoms, 1,088 k-points): 13 s on 16 vCPUs (AMD EPYC).", "r²SCAN single point with electric field gradients (12 atoms, 637 k-points): 28 s on 4 vCPUs (AMD EPYC).", "r²SCAN single point (12 atoms, 637 k-points): 38 s on 4 vCPUs (AMD EPYC).", "Together these used 7.9 vCPU-minutes."]}}